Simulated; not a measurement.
{"film": "amorphous Ga–Zn oxide (Ga:Zn = 1:2)", "defect": "one added H", "method": "Plane-wave PAW DFT in VASP 6.6.1, with the potentials In_d, Ga_d_GW, Zn, O and H, at 450 eV, in a periodic amorphous cell of about 72 metal atoms, made self-consistent at the one k-point (¼, ¼, ¼). Each run begins with a rough one in PBEsol, which in a charged cell gives a BRMIX warning, as it starts from neutral atoms. Every run is a single point at a structure that r²SCAN relaxed in our DFT code, in a cell that a learned potential had quenched. A defect's structure is a minimum from a search about one site. It needn't be the lowest there, nor its charge the stable one. The cell has one defect for about 100 O, and a uniform background cancels any charge. Its O are matched to the perfect film's by the least movement, which also names any vacant site, and a distance from the defect is from the nearest of that site and its H. r²SCAN and LAK are meta-GGAs, and HSE06 is a screened hybrid. A quadrupole coupling, as NMR sees it, is C_Q = eQV_zz/h, where V_zz is the largest principal value in size of the electric field gradient at the nucleus, with the atoms at rest and no spin. η is that tensor's asymmetry, from 0 to 1, and near 1 the sign of C_Q means little. Q is 2.85783 for ²H, −25.58 for ¹⁷O, 772 for ¹¹⁵In, 107 for ⁷¹Ga and 122 for ⁶⁷Zn, in mb (Pyykkö, Mol. Phys. 116, 1328, 2018), the last good to 8%. The cores are frozen, so their polarisation is left out. The atoms described are any H, any hydroxyl's O, the nearest metal to any H on metal and, where electrons are trapped, the nearby metal or pair of metals whose spheres gain most s electrons in r²SCAN. Beside an H, those must also match the metals that hold the electrons in our DFT code. If that leaves no O or no metal, the most changed one is added, which is that within 4 Å whose 1s level the defect moves most, up or down. In, Ga and Zn count as bonded to O within 2.65, 2.35 and 2.5 Å, and to H within 2.45, 2.2 and 2.25, and H to O within 1.3.", "film's_making": "The film is modelled by 7 cubic, periodic and stoichiometric cells of 156 atoms, with no surface and no hydrogen of their own. A learned potential cooled each from a melt, at 30 K/ps from 1,900 to 700 K, at no pressure. Most compositions were cooled more slowly, but those like this one then tend to crystallise. 1 more of this film's cells was dropped for beginning to crystallise. r²SCAN relaxed the cells to zero pressure, though a cube keeps a shear stress of about 1 GPa, and aged them: it put a vacancy (neutral, and +2) or a proton at each O, or a hydride beside each metal atom, relaxed, undid that and relaxed again, and kept any form that was over 0.04 eV lower with no O–O or metal–metal bond. A wider search can still find lower ones. A sputtered or ALD film isn't made so, and its structure may differ.", "known_errors": "Against PySCF's r²SCAN with all electrons in 11 small molecules, the gradients at In, Ga and Zn were on average 10 to 12% too small with the usual potentials, and 2 to 4% with semicore ones, which free the next s and p shells. With either they were about 4% too small at O, and 3% too large at H. In four cells of amorphous InGaZnO₄, semicore potentials raised In's by 10%, Ga's by 9% and Zn's by 4%. No value here is corrected for that. In five defects' cells with the usual potentials, a cutoff of 600 eV or four k-points moved an element's in r²SCAN by under 1% on average. No larger cell was tried, and no second code has repeated a film.", "lab_check": "Against seven measured couplings of Zn, Ga and O in crystalline oxides and hydroxides, r²SCAN's median miss was 20%, which misses our bar of 15%, LAK's 20% and HSE06's 18%. r²SCAN's were 20 to 26% too small at three Ga, 43% at the one Zn, and up to 17% too large at three O. With semicore potentials, which we tried afterwards, its median miss was 18%. We found none at In or H, or in a film.", "series": "Quadrupole couplings: added H atoms in amorphous Ga–Zn oxide (Ga:Zn = 1:2)", "cell": {"name": "cell 2, site 134", "atoms_with_no_defect": "Ga24 Zn48 O84", "side_Å": 12.45, "film's_density_g/cm³": 5.14}, "charge": "−1", "hydrogen_is": "a hydroxyl", "atoms_within_4_Å_of_the_defect_or_described_below,_by_their_numbers_in_this_cell,_xyz_in_Å": "H 156: 0.00 0.00 0.00; O 138: -0.51 -0.43 0.71; O 91: 1.34 0.30 -1.39; Zn 60: 0.59 -1.29 2.04; Zn 64: -2.40 -0.06 1.24; Zn 24: -1.91 2.01 -0.56; Ga 1: 0.15 0.44 -2.89; O 145: -0.45 2.88 0.26; O 78: -0.87 -1.14 -2.65; Ga 9: 2.40 -1.22 -1.37; O 82: -0.97 1.91 -2.32; O 134: -3.13 0.48 -0.52; Zn 63: -2.60 -1.06 -1.56; Zn 58: -0.30 -2.75 -1.70; Zn 54: 2.57 1.76 -0.96; O 76: 1.52 -2.78 -1.11; O 120: 0.85 1.67 2.90; O 122: 0.03 -3.07 1.61; O 114: -2.08 1.34 2.53; O 94: 2.56 -1.01 2.29; Zn 44: 2.59 0.93 2.32; O 135: -2.09 -2.81 -0.84; Zn 42: -1.76 -2.96 1.08; Ga 16: -0.13 2.98 2.03; Zn 57: 0.10 3.43 -1.53; O 85: 3.08 2.16 0.85; O 141: 3.78 -0.84 -0.29; Zn 45: -0.72 0.74 3.82; O 117: -0.64 -1.20 3.72", "about_this_form": ["A wider search in r²SCAN has since found a lower form at this site and charge.", "In r²SCAN this form's highest filled level lies over the conduction edge or within 0.3 eV of it, so in a larger cell the band may take its electrons.", "Its H is bonded as at charge +1, and metals nearby trap the two further electrons. Except in Ga-rich films with no In, such forms nearly always lie over their site's form at +1 in HSE06, even with the Fermi level at the conduction edge."], "nuclei": [{"nucleus": "²H of atom 156", "is": "a hydroxyl's H", "neighbours_(and_how_many_O_each_metal_has)": "nearest O at 0.973 and 1.95 Å; its O has Zn at 1.93 Å (4 O), Zn at 2.00 Å (4 O)", "C_Q_MHz": {"r²SCAN": 0.268, "LAK": 0.267, "HSE06": 0.269}, "η": {"r²SCAN": 0.08, "LAK": 0.08, "HSE06": 0.08}}, {"nucleus": "¹⁷O of atom 138", "is": "a hydroxyl's O", "neighbours_(and_how_many_O_each_metal_has)": "Zn at 1.93 Å (4 O), Zn at 2.00 Å (4 O); H at 0.973 Å", "from_the_defect_Å": 0.97, "in_the_perfect_film": "Ga at 1.88 Å (4 O), Zn at 1.95 Å (4 O), Zn at 1.99 Å (4 O)", "moved_from_there_Å": 0.36, "in_the_perfect_film_in_r²SCAN": {"C_Q_MHz": 5.01, "η": 0.78}, "C_Q_MHz": {"r²SCAN": 6.61, "LAK": -6.65, "HSE06": 6.72}, "η": {"r²SCAN": 0.97, "LAK": 0.94, "HSE06": 0.96}}, {"nucleus": "⁷¹Ga of atom 1", "is": "a metal with a share of the trapped electrons", "neighbours": "O at 1.90, 1.92 and 1.94 Å; nearest metal Ga at 2.55 Å", "from_the_defect_Å": 2.93, "in_the_perfect_film": "O at 1.82, 1.84, 1.87 and 1.88 Å; nearest metal Zn at 2.85 Å", "moved_from_there_Å": 1.56, "s_electrons_gained_in_r²SCAN": 0.14, "in_the_perfect_film_in_r²SCAN": {"C_Q_MHz": 7.6, "η": 0.62}, "C_Q_MHz": {"r²SCAN": -15.7, "LAK": -17.6, "HSE06": -18.6}, "η": {"r²SCAN": 0.53, "LAK": 0.48, "HSE06": 0.46}}], "other_atoms_within_4_Å": {"columns": "the atom (and its neighbours), its distance from the defect in Å, C_Q in MHz in the perfect film in r²SCAN, the same here in r²SCAN, LAK and HSE06, and η here in r²SCAN", "rows": ["O 91 (Ga2Zn) 1.95 5.37 3.55 3.36 3.74 0.22", "Zn 60 (4 O) 2.49 20.3 13.2 13.3 13.5 0.07", "Zn 64 (4 O) 2.70 13.1 13.6 14.0 13.9 0.57", "Zn 24 (4 O) 2.82 -25.7 -25.9 -26.0 -26.8 0.57", "O 145 (GaZn2) 2.93 5.13 5.23 4.86 5.43 0.85", "O 78 (GaZn3) 3.01 -3.37 -1.74 -1.55 -1.69 0.86", "Ga 9 (4 O) 3.02 13.9 16.7 16.7 17.7 0.81", "O 82 (GaZn3) 3.15 -3.20 -1.84 -1.69 -1.80 0.92", "O 134 (Zn4) 3.21 3.98 2.95 2.74 3.09 0.36", "Zn 63 (4 O) 3.22 25.6 17.7 18.0 17.7 0.58", "Zn 58 (4 O) 3.25 22.1 -21.0 -21.2 -21.8 0.88", "Zn 54 (4 O) 3.26 22.2 23.2 23.7 23.8 0.75", "O 76 (GaZn2) 3.35 5.16 5.08 4.71 5.26 0.04", "O 120 (GaZn3) 3.45 -2.30 -2.43 -2.29 -2.57 0.88", "O 122 (GaZn2) 3.47 4.66 4.54 4.24 4.70 0.64", "O 114 (GaZn2) 3.54 2.80 2.60 2.43 2.74 0.65", "O 94 (GaZn3) 3.58 1.48 -1.79 -1.71 -1.87 0.88", "Zn 44 (4 O) 3.60 29.9 23.6 24.1 23.9 0.49", "O 135 (Zn4) 3.61 -1.97 1.66 1.56 1.69 0.83", "Zn 42 (4 O) 3.61 -16.9 -17.6 -17.9 -18.4 0.41", "Ga 16 (4 O) 3.61 27.0 31.1 31.6 32.2 0.73", "Zn 57 (4 O) 3.75 -16.6 -13.5 -13.8 -14.1 0.91", "O 85 (GaZn2, was GaZn3) 3.86 -3.54 4.55 4.31 4.70 0.75", "O 141 (Ga2) 3.88 -4.66 -4.95 -4.60 -5.20 0.80", "Zn 45 (4 O) 3.96 21.7 18.8 19.2 19.3 0.72", "O 117 (Zn4) 3.96 2.94 2.92 2.80 2.99 0.51"]}, "run_times": ["r²SCAN ground state, with core levels and field gradients, in VASP, 2 runs (156 to 157 atoms): 487 to 499 s each on 16 vCPUs (Intel Xeon).", "LAK ground state, with core levels and field gradients, in VASP (157 atoms): 539 s on 16 vCPUs (Intel Xeon).", "HSE06 ground state, with core levels and field gradients, in VASP (157 atoms): 2,326 s on 16 vCPUs (AMD EPYC)."]}